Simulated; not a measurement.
{"formula": "Ru3Be17", "space_group": "Im-3", "property": "plasma frequency and Fermi velocity", "method": {"name": "r²SCAN", "program": "The DFT code and BoltzTraP2 26.3.1", "known_error": "In our tests on 28 metals, its plasma frequencies missed the measured ones by 13% in the median and were mostly too high, most of all in the magnets Fe and FeSn, at 1.7 and 2.6 times the measured."}, "notes": ["BoltzTraP2 interpolated the bands from 57 irreducible k-points. The sums over the Fermi surface are at 300 K, without spin–orbit coupling. The plasma frequency is Drude's, unscreened. All electrons are taken to have one mean free path λ, which isn't calculated. Correlations that make electrons heavier are left out."], "values": {"plasma_frequency_eV": 1.64, "rms_fermi_velocity_1e5_m_per_s": 2.55, "resistivity_times_mean_free_path_1e-16_ohm_m2": 48.5}, "structure": {"cell": {"a": 11.293}, "sites": [["Ru", "24g", 0, 0.1882, 0.3013], ["Be", "12d", 0.4024, 0, 0], ["Be", "12e", 0.1949, 0, 0.5], ["Be", "16f", 0.1654, 0.1654, 0.1654], ["Be", "24g", 0, 0.2316, 0.0938], ["Be", "24g", 0, 0.4046, 0.3491], ["Be", "48h", 0.1138, 0.3418, 0.2012]], "relaxed_in": "r²SCAN", "starting_structure": "a calculated one from the Materials Project"}, "ground_state": {"method": "r²SCAN", "program": "dft", "energy_above_hull_meV_per_atom": 0, "magnetic_order": "none"}, "notes_on_the_results": {"notes": ["On their own k-mesh, these sums have 0.14 states per eV and atom at the Fermi level."]}, "run_times": {"this_property": ["r²SCAN single point with band energies, 5 runs (80 atoms, 4×4×4 k-mesh): from 15 s (bands at 11 k-points) to 2.3 min (bands at 320 k-points) on 16 vCPUs (AMD EPYC), summing to 5.5 min.", "BoltzTraP2, band interpolation and Boltzmann transport, 3 runs (80 atoms, 10 bands): from 3 s (11 irreducible k-points) to 4 s (57 irreducible k-points) on 4 vCPUs (AMD EPYC), summing to 11 s.", "Together these used 88 vCPU-minutes."]}}